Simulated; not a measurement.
{"formula": "KNaPuBr6", "space_group": "P-31c", "property": "effective masses", "method": {"name": "r²SCAN+rVV10 without spin–orbit coupling or phonons, as the bare bands' conductivity masses, averaged over each edge's carriers at 300 K", "program": "The DFT code and BoltzTraP2 26.3.1"}, "notes": ["A carrier's mass is the harmonic mean over directions.", "The distance to the next band is the least at one k-point, among the states within 0.1 eV of the edge.", "The masses are averaged over magnetic domains.", "A density-of-states mass is that of one band with both spins which would hold as many carriers.", "The moments are held in their order, which a real crystal may have lost at 300 K. Another order, even of nearly the same energy, can halve or double a heavy mass.", "Values are capped at 50 mₑ. A heavier mass is only rough, and the interpolation's noise can make it far too light.", "In reality an actinide's 5f bands are much changed by spin–orbit coupling and by correlation, which are left out, so the figures for any edge that is made of them are only a rough guide.", "The remaining notes are on the crystal's structure and ground state.", "A partly filled 5f shell has several states in r²SCAN, and a calculation can end in one that is up to 0.1 eV per atom above the lowest, with another gap and another ranking of the magnetic orders.", "r²SCAN puts the filled 5f levels of plutonium too high and the empty ones too low, so the real gap may be much wider than r²SCAN's, as it was by 1.5 to 2 eV in our tests of three dioxides.", "r²SCAN+rVV10 can choose the wrong magnetic order, or give one to a crystal that really has none."], "caution": "Some of these results are doubtful; see the notes after them.", "values": {"electron_mass_mₑ": 36, "electron_masses_by_direction_mₑ": {"in the ab plane": 25, "along c": "over 50"}, "electron_density_of_states_mass_mₑ": 14, "effective_density_of_conduction_states_at_300_K_per_cm3": 1.3e+21, "conduction_bottom_at": "M", "distance_to_the_next_conduction_band_of_its_spin_eV": 0.0, "distance_to_the_conduction_bottom_of_the_other_spin_eV": 1.13, "hole_mass_mₑ": 5.0, "hole_masses_by_direction_mₑ": {"in the ab plane": 5.0, "along c": 5.0}, "hole_density_of_states_mass_mₑ": 2.8, "effective_density_of_valence_states_at_300_K_per_cm3": 1.2e+20, "valence_top_at": "Γ", "distance_to_the_next_valence_band_of_its_spin_eV": 0.0, "distance_to_the_valence_top_of_the_other_spin_eV": 0.39}, "structure": {"cell": {"a": 7.393, "c": 13.403}, "sites": [["K", "2b", 0, 0, 0], ["Na", "2c", "1/3", "2/3", 0.25], ["Pu", "2d", "2/3", "1/3", 0.25], ["Br", "12i", 0.017, 0.3734, 0.6314]], "relaxed_in": "r²SCAN+rVV10", "starting_structure": "a calculated one from the Alexandria database"}, "ground_state": {"method": "r²SCAN+rVV10", "program": "dft", "energy_above_hull_meV_per_atom": 20, "magnetic_order": "ferromagnetic", "kind_of_order_is_decided_in_this_method": false}, "notes_on_the_results": {"notes": ["Electrons, whose edge lies at M: 24.8 mₑ in the ab plane and 420 along c, with a harmonic mean of 36.1. Their density-of-states mass, that of one band with both spins which would hold as many carriers as all their valleys do, is 13.9 mₑ. At the edge's own wavevector, the next band of its spin lies 0.01 eV higher. Among the states within 0.1 eV of the edge, that vertical distance falls to zero. The other spin's edge lies about 1.13 eV higher.", "The gap of these bands, 0.99 eV, is well under HSE06's, 2.19, so their edges may be other states than the real ones, or have other shapes.", "The remaining notes are on the crystal's structure and ground state.", "The ground state's moments on plutonium are the spins alone, without the orbital moments that spin–orbit coupling brings. The real moments on plutonium, and their order, may be quite different, or they may vanish.", "The magnetic order is undecided, since the lowest states are too close to rank with confidence.", "A distortion to a lower symmetry strains the crystal by up to 1.2% and shifts atoms by up to 0.05 Å, which is averaged out in the structure that is given."], "on_the_method": {"known_error": "We have no test on magnets or on bands as narrow as its electrons' and holes', whose masses depend strongly on the functional, and whose real carriers often hop as small polarons."}}, "run_times": {"this_property": ["r²SCAN+rVV10 single point with band energies, 6 runs (18 atoms, 60 k-points, spin-polarised): from 99 s (bands at 1 k-point) to 11 min (bands at 320 k-points) on 16 vCPUs (Intel Xeon), summing to 30 min.", "BoltzTraP2, band interpolation and Boltzmann transport (18 atoms, 19 bands, 294 irreducible k-points): 6 s on 4 vCPUs (AMD EPYC).", "Together these used 7.9 vCPU-hours."]}}